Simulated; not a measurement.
{"formula": "AgAuF4", "space_group": "I4/mcm", "property": "Seebeck coefficient against doping and temperature", "of": {"carriers": "holes"}, "method": {"name": "Boltzmann equation at a constant relaxation time, on HSE06's bands with spin–orbit coupling, as our own script fitted them to its levels and r²SCAN's", "program": "The DFT code and BoltzTraP2 26.3.1"}, "notes": ["BoltzTraP2 interpolated the bands from 50 k-points that symmetry leaves distinct, and misses further points near the edges by about 2 meV.", "Each mass is that of one parabolic band with as many holes and the same conductivity or Seebeck coefficient.", "The values without an axis are for grains of all orientations side by side.", "While one sign of carrier conducts, the coefficient depends on how the relaxation time changes with energy, and not on its length. The second set of values has scattering in proportion to the density of states, which in doped crystals missed measurements by more, nearly always falling short, and sometimes had the wrong sign.", "Doping only moves the Fermi level in the static crystal's bands, which is crude at 10²¹ per cm³. Phonon drag and polarons are left out, and whether the crystal can be so doped or so heated isn't calculated.", "The remaining notes are on the crystal's structure and ground state.", "r²SCAN puts Cu's and Ag's filled d levels too high, so such a compound's gap is typically 1 to 2 eV too narrow, and can close."], "caution": "Some of these results are doubtful; see the notes after them.", "values": {"net_doping_per_cm3": [1e+18, 1e+19, 1e+20, 1e+21], "seebeck_coefficient_microvolt_per_K": {"300 K": [759, 561, 364, 176], "600 K": [831, 633, 434, 238], "900 K": [864, 666, 467, 269]}, "seebeck_coefficient_with_scattering_by_density_of_states_microvolt_per_K": {"300 K": [681, 483, 287, 110], "600 K": [789, 591, 393, 202], "900 K": [839, 640, 442, 246]}, "seebeck_coefficient_by_axis_microvolt_per_K": {"a": {"300 K": [772, 573, 376, 188], "600 K": [839, 641, 443, 245], "900 K": [869, 670, 472, 273]}, "c": {"300 K": [732, 534, 336, 145], "600 K": [806, 607, 409, 212], "900 K": [846, 648, 450, 252]}}, "conductivity_over_relaxation_time_1e18_per_ohm_m_s": {"300 K": [0.0044, 0.044, 0.43, 3.7], "600 K": [0.0025, 0.025, 0.25, 2.3], "900 K": [0.0018, 0.018, 0.17, 1.7]}, "conductivity_over_relaxation_time_by_axis_1e18_per_ohm_m_s": {"a": {"300 K": [0.0046, 0.045, 0.45, 4.0], "600 K": [0.0028, 0.028, 0.28, 2.6], "900 K": [0.0021, 0.02, 0.2, 2.0]}, "c": {"300 K": [0.004, 0.04, 0.39, 3.1], "600 K": [0.0018, 0.018, 0.18, 1.6], "900 K": [0.0012, 0.012, 0.12, 1.1]}}, "fermi_level_below_the_valence_band_top_eV": {"300 K": [-0.17, -0.11, -0.05, 0.02], "600 K": [-0.4, -0.28, -0.16, -0.04], "900 K": [-0.65, -0.47, -0.3, -0.11]}, "conductivity_mass_in_electron_masses": {"300 K": [6.4, 6.4, 6.5, 7.6], "600 K": [11, 11, 11, 12], "900 K": [16, 16, 16, 17]}, "seebeck_mass_in_electron_masses": {"300 K": [7.8, 7.8, 7.8, 7.7], "600 K": [6.8, 6.8, 6.8, 6.6], "900 K": [5.9, 5.9, 5.9, 5.7]}, "highest_power_factor_over_relaxation_time_1e10_W_per_m_K2_s": {"300 K": 11, "600 K": 13, "900 K": 12}, "doping_at_that_power_factor_per_cm3": {"300 K": 1e+21, "600 K": 1e+21, "900 K": 1e+21}, "seebeck_coefficient_at_that_power_factor_microvolt_per_K": {"300 K": 179, "600 K": 238, "900 K": 269}, "gap_of_these_bands_eV": 2.66}, "structure": {"cell": {"a": 5.731, "c": 10.746}, "sites": [["Ag", "4a", 0, 0, 0.25], ["Au", "4d", 0, 0.5, 0], ["F", "16l", 0.1709, 0.6709, 0.1277]], "relaxed_in": "r²SCAN", "starting_structure": "a measured one from the Crystallography Open Database"}, "ground_state": {"method": "r²SCAN", "program": "dft", "energy_above_hull_meV_per_atom": 0, "magnetic_order": "none"}, "notes_on_the_results": {"notes": ["The holes are so heavy that they may hop rather than move in bands, which the calculation assumes.", "The bands are r²SCAN's, corrected by a fit to HSE06's own levels at 36 k-points. Near the edges the fit misses a point that is left out of it by about 4 meV, on average.", "The bands have a gap of 2.66 eV, against a gap of 1.25 eV in r²SCAN with spin–orbit coupling.", "Within 0.3 eV of their top, the valence bands have maxima at Γ (one valley), at the zone-boundary point k = (0.5, 0.5, 0) (2 valleys, 0.01 eV lower) and at Γ (one valley, 0.18 eV lower). Here k is in the reciprocal axes of the conventional cell. Valleys with a barrier of under 15 meV between them count as one.", "The highest power factor is sought among the dopings of 10¹⁷ to 10²¹ per cm³ that give the coefficient the carriers' own sign, and leave the Fermi level within 0.5 eV of the gap. At 600 and 900 K it is still rising at one of those limits."], "on_the_method": {"known_error": "In our only tests with gaps over 1 eV in r²SCAN, on three oxides and TiCoSb, whose gaps reach 2.2 eV, it fell short of all 14 measured coefficients, typically by a third."}}, "run_times": {"this_property": ["r²SCAN+SOC single point with band energies, 3 runs (12 atoms, 75 k-points): from 9 s (bands at 6 k-points) to 19 s (bands at 48 k-points) on 16 vCPUs (AMD EPYC), summing to 39 s.", "Gaussian-process model of a hybrid's correction to the bands, 3 runs: 1 s each on 4 vCPUs (Intel Xeon), summing to 3 s.", "HSE06+SOC single point with band energies, 2 runs (12 atoms, 3×3×3 k-mesh, light settings): 1.8 min (bands at 18 k-points) and 1.9 min (bands at 12 k-points) on 16 vCPUs (AMD EPYC).", "BoltzTraP2, band interpolation and Boltzmann transport (12 atoms, 12 bands, 50 irreducible k-points): 6 s on 4 vCPUs (Intel Xeon).", "BoltzTraP2, band interpolation and search for valleys (12 atoms, 12 bands, 50 irreducible k-points): 2 s on 4 vCPUs (Intel Xeon).", "Together these used 71 vCPU-minutes."]}}